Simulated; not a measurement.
{"formula": "ZrO2", "space_group": "Pca2_1", "property": "point defect", "of": {"defect": "interstitial H"}, "method": {"name": "HSE06 supercell at one k-point, with the atoms relaxed from where r²SCAN left them after a search in PBEsol, and corrected for its size, with r²SCAN's changes of energy in a larger supercell of 192 atoms", "program": "VASP 6.6.1, with our DFT code for the band gap and the permittivities, and pydefect 0.10.1 for the correction", "known_error": "Hydrogen's levels were 0.09 eV from measured ones on average in eight semiconductors, though in wide gaps it came out deep where a shallow state is also seen; those tests had no larger supercell and no relaxation in the hybrid."}, "notes": ["Charges from +1 to −1 were calculated, in a supercell of 96 atoms whose images lie 10.6 Å apart. There, at one mean-value k-point, away from Γ, VASP relaxed 18 defect structures with PBEsol, and then, with r²SCAN, the best at each charge that the defect held. A relaxation stops, often at its first step in the second functional, once it is predicted to gain under 4 meV more in the first or 8 meV in the second, and that gain is counted. One that runs out of steps may have up to 50 meV left. The size correction (after Kumagai and Oba) uses a static permittivity of 22 to 28 by axis.", "Only its likeliest places were calculated, so a lower one may have been missed. Only the nearest neighbours are listed, so longer bonds may be left out.", "The remaining notes are on the crystal's structure and ground state.", "The gap in r²SCAN is typically 20 to 30% too narrow, by our tests."], "caution": "Some of these results are doubtful; see the notes after them.", "values": {"host_band_gap_eV": 5.51, "stable_charges": [1, -1], "transition_levels": [{"charges": "+1/-1", "above_valence_band_eV": 3.97, "below_conduction_band_eV": 1.53}]}, "structure": {"cell": {"a": 5.287, "b": 5.073, "c": 5.098}, "sites": [["Zr", "4a", 0.0306, 0.2336, 0], ["O", "4a", 0.1342, 0.4323, 0.3582], ["O", "4a", 0.2294, 0.9637, 0.7512]], "relaxed_in": "r²SCAN", "starting_structure": "a calculated one from the Materials Project"}, "ground_state": {"method": "r²SCAN", "program": "our DFT code", "energy_above_hull_meV_per_atom": 17, "magnetic_order": "none"}, "notes_on_the_results": {"notes": ["VASP then relaxed the perfect cell and four of the defect's structures in HSE06, on the same lattice. The perfect cell's atoms moved by up to 0.02 Å, which gained 0.04 eV, and the defect's structures were given the same moves beforehand. The valence-band top is the perfect cell's highest level, moved by r²SCAN's step from its k-point to the true top. The gap of 5.51 eV is HSE06's by our DFT code on r²SCAN's structure, plus the 0.01 eV by which relaxing widened it at the cell's k-point.", "With r²SCAN, VASP also relaxed the states that are stable or nearly so in a larger supercell, of 192 atoms whose images lie 14.4 Å apart, and corrected them likewise. That changed their energies by +0.01 eV at +1, 0.00 eV at 0 and +0.03 eV at −1. HSE06 wasn't run in that cell, and its energies at those charges are given the same changes.", "As the Fermi level rises through the gap, the defect's charge goes from +1 to −1. (+1/−1) lies 3.97 eV above the valence-band top and 1.53 eV below the conduction-band bottom. It takes more than one electron at once (negative U), and there the charge 0 lies 1.19 eV higher.", "Counting from the valence-band top, the study from r²SCAN's energies, in HSE06's gap of 5.50 eV on r²SCAN's structure, has (+1/−1) at 3.87 eV.", "At a charge of +1, it has 1 O at 0.97 Å. At a charge of −1, it has 2 Zr at 1.97 to 2.02 Å and 5 O at 2.14 to 2.35 Å.", "The defect's own relaxation in HSE06 gained 0.03 eV at +1, 0.02 eV at 0 and 0.01 eV at −1.", "From H₂ gas at 1000 K and 1 bar, whatever else that would form, H⁺ costs −2.00 eV with the Fermi level at the valence-band top.", "HSE06 often makes so wide a gap too narrow, by a few tenths of an eV or, in the widest, by over 2 eV, so levels may lie further from one edge or both than is given, and one just inside the true gap may be missed.", "The remaining notes are on the crystal's structure and ground state.", "The crystal lies 17 meV per atom above another structure of this formula, a measured one (COD 2300296) in space group P2_1/c."]}, "run_times": {"this_property": ["Our DFT code, r²SCAN single point (12 atoms, 72 k-points): 4 s on 4 vCPUs (AMD EPYC).", "Our DFT code, HSE06 single point with band energies (12 atoms, 36 k-points, bands at 8 k-points): 55 s on 16 vCPUs (Intel Xeon).", "Our DFT code, r²SCAN single point with band energies (12 atoms, 128 k-points, bands at 4 k-points): 6 s on 4 vCPUs (AMD EPYC).", "Our DFT code, r²SCAN DFPT Γ-point phonons, permittivity and Born charges with their ground state (12 atoms, 72 k-points, further k-points of its own for the field's response): 13 s on 16 vCPUs (AMD EPYC).", "pydefect, finite-size charge corrections, 31 runs: 1 to 6 s each on 4 vCPUs, summing to 85 s.", "Its runs, timed or not, include those on the perfect crystal, and the semilocal search for the defect's structures."]}}